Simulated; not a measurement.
{"formula": "MgZnGa6", "space_group": "P4/mmm", "property": "plasma frequency and Fermi velocity", "method": {"name": "r²SCAN", "program": "The DFT code and BoltzTraP2 26.3.1", "known_error": "In our tests on 28 metals, its plasma frequencies missed the measured ones by 13% in the median and were mostly too high, most of all in the magnets Fe and FeSn, at 1.7 and 2.6 times the measured."}, "notes": ["BoltzTraP2 interpolated the bands from 918 irreducible k-points. The sums over the Fermi surface are at 300 K, without spin–orbit coupling. The plasma frequency is Drude's, unscreened. All electrons are taken to have one mean free path λ, which isn't calculated. Correlations that make electrons heavier are left out."], "values": {"plasma_frequency_eV": 9.3, "rms_fermi_velocity_1e5_m_per_s": 13.8, "resistivity_times_mean_free_path_1e-16_ohm_m2": 8.18, "lowest_plasma_frequency_eV": 8.96, "highest_plasma_frequency_eV": 9.47, "resistivity_times_mean_free_path_along_best_axis_1e-16_ohm_m2": 7.9, "resistivity_times_mean_free_path_along_worst_axis_1e-16_ohm_m2": 8.79}, "structure": {"cell": {"a": 4.088, "c": 8.313}, "sites": [["Mg", "1a", 0, 0, 0], ["Zn", "1b", 0, 0, 0.5], ["Ga", "1c", 0.5, 0.5, 0], ["Ga", "1d", 0.5, 0.5, 0.5], ["Ga", "4i", 0, 0.5, 0.2566]], "relaxed_in": "r²SCAN", "starting_structure": "a calculated one from the Alexandria database"}, "ground_state": {"method": "r²SCAN", "program": "dft", "energy_above_hull_meV_per_atom": 113, "magnetic_order": "none"}, "notes_on_the_results": {"notes": ["The plasma frequency is 9.47 eV in the ab plane and 8.96 along c, with a root mean square of 9.30. On their own k-mesh, these sums have 0.30 states per eV and atom at the Fermi level.", "The resistivity times λ is 7.90 × 10⁻¹⁶ Ω m² in the ab plane and 8.79 along c, with a harmonic mean of 8.18."]}, "run_times": {"this_property": ["r²SCAN single point with band energies, 2 runs (8 atoms, 300 k-points): 16 s (bands at 147 k-points) and 23 s (bands at 65 k-points) on 4 vCPUs (AMD EPYC).", "r²SCAN single point with band energies, 5 runs (8 atoms, 300 k-points): from 8 s (bands at 320 k-points) to 13 s (bands at 918 k-points) on 16 vCPUs (AMD EPYC), summing to 49 s.", "BoltzTraP2, band interpolation and Boltzmann transport, 4 runs (8 atoms, 7 bands): from 12 s (360 irreducible k-points) to 16 s (918 irreducible k-points) on 4 vCPUs (AMD EPYC), summing to 56 s.", "Together these used 19 vCPU-minutes."]}}